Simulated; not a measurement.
{"step": "Ni(NO)* → Ni* + NO*", "face": "NiAl(110)", "about": "Part of a network of reactions for the thermal atomic layer deposition of NiAl on itself. The slab was cut from the crystal at rev-vdW-DF2's lattice (a = 2.881 Å), and is 6.2 Å thick, with its lowest 50% of atoms held and Al and Ni outermost. In rev-vdW-DF2 it had the lowest surface energy of 8 endings of 5 low-index faces that aren't polar, each in its smallest cell, at chemical potentials midway between those of the film's equilibria with its two neighbouring solids. In rev-vdW-DF2's tests of this slab with Cl, CO and an adatom, a finer k-mesh than the energies' moved an energy of adsorption by up to 0.02 eV (1.2%), a wider cell (where the site was the same) by 0.01 eV (1.1%), and more held layers by 0.04 eV (2.9%), where the percentages are of those energies' mean size.", "method": "Plane-wave PAW DFT in our DFT code. rev-vdW-DF2 made the structures and vibrations, from starts that learned potentials proposed, and r²SCAN+rVV10, optB88-vdW and RPBE are single points on those structures. optB88-vdW is close kin to rev-vdW-DF2, so their agreement shows little, and RPBE has no dispersion, so it binds large fragments too weakly. A star marks what is adsorbed. Each fragment is alone in its cell on a clean face, where a film that grows is crowded and rough. Energies are electronic, with no zero-point energy unless they say so. The slab is Al32Ni32, with its lowest 32 atoms held, in a cell of 0.94 nm² by 22.5 Å, with a dipole correction. Its k-mesh is 2×2 shifted for structures and 3×3 for energies, which are extrapolated from a Gaussian smearing of 0.2 eV. Each energy had a search for lower electronic states. rev-vdW-DF2's also tested for a magnet, and the other methods have spin only where it found one. Wavenumbers are with the slab held still, so by the reduced mass the stretch of a bond to one of its atoms is too low, by up to about half where that atom is much the lighter. Reactants and products are each at their lowest found, and apart, from runs that aren't among those timed here. Atoms count as bonded within 1.22 times the sum of their covalent radii plus 0.1 Å, and hollows of different stacking aren't told apart.", "search": "The learned potential PET-MAD began 18 scans and 40 guesses with the bonds half made, and refined the lowest, which it also tried at 24 other places. Another learned potential climbed from 32 copies of the lowest tops. DFT tried 4 of the lowest paths, and a lower one may exist. Moves between sites and conformers are taken to be faster than the step. One calculator jumped between all these structures, which is the likely cause of any warning on its trajectory's energy.", "known_errors": ["Against 15 barriers of small molecules on Ru, Rh, Ir and NiAl, derived from measurements (three are those of functionals that match molecular beams, one of them RPBE), the mean absolute error was 0.41 eV (46% of the mean size) in rev-vdW-DF2, 0.50 (55%) in r²SCAN+rVV10, 0.35 (39%) in optB88-vdW and 0.16 (18%) in RPBE. On average rev-vdW-DF2 put the 7 from the gas 0.56 eV (77%) too low, the 5 splittings on the surface 0.29 eV (31%) too low and the 3 recombinations 0.28 eV (22%) too high. In rev-vdW-DF2, 29 differences between them of over 0.2 eV (0.87 on average) were 58% off, and 86% had the right sign. So rev-vdW-DF2 missed our pass mark (0.2 eV and 25%, with differences under 50% off and 85% right in sign). RPBE met it. Trends between faces are barely tested. No measured case had a halogen, a precursor or a large ligand, or was on Mo or a silicide.", "In all 26 whole reactions that were checked against tabulated enthalpies (of metal halides, carbonyls and RuO₄), all four methods put the way from the gaseous precursor to the film too far uphill, by a mean 1.6 to 1.9 eV a molecule (47% to 57% of the mean size). Their spread doesn't show this error, and how it's shared among the steps is unknown.", "A random 162 steps were searched again on PET-MAD alone, about three times as hard and from another seed. In rev-vdW-DF2 its top was over 0.1 eV lower (about 14% of a typical barrier) in 24, and that much higher in 11. Only 10 of the lower ones were converged saddles that lead to the products, and those were at most 0.5 eV lower.", "As a test of the program alone, VASP made r²SCAN+rVV10 single points on the same structures for 1099 steps of smaller fragments without spin. Its barriers differed from our DFT code's by a mean 0.004 eV (0.6% of their mean size), and by at most 0.03."], "outcome": "The top is a saddle that was converged on DFT's forces, with a negative curvature along its mode. DFT relaxations from its two sides gave the structures before and after it. Those could stop at 0.05 eV/Å, so either may be a shelf and no true minimum.", "top_above_the_reactants_eV": {"rev-vdW-DF2": 0.73, "r²SCAN+rVV10": 0.73, "optB88-vdW": 0.68, "RPBE": 1.15, "range": "0.47 eV, 57% of their mean size (0.05 eV without RPBE)"}, "reaction_energy_eV": {"rev-vdW-DF2": 0.27, "r²SCAN+rVV10": 0.2, "optB88-vdW": 0.17, "RPBE": 0.96, "range": "0.79 eV, 197% of their mean size (0.10 eV without RPBE)", "signs": "agree"}, "rates": {"about": "By transition-state theory, at kT/h over the highest in free energy of the top and the two sides, with no tunnelling, diffusion or count of equivalent paths. Where two fragments meet, a constant is per site, and is to be multiplied by both coverages. The adsorbate's atoms vibrate harmonically on a rigid slab, with imaginary modes and those under 50 cm⁻¹ raised to that, which understates the entropy of what is loosely bound.", "°C": [200, 300, 400], "forward": {"rev-vdW-DF2_zero_point_change_to_the_top_eV": -0.03, "rev-vdW-DF2_prefactor_over_the_top_at_300_°C_per_s": "2.3e+11", "log10_rate_constant_per_s": {"rev-vdW-DF2": [4.0, 5.2, 6.1], "r²SCAN+rVV10": [3.9, 5.2, 6.1], "optB88-vdW": [4.4, 5.6, 6.5], "RPBE": [-0.5, 1.5, 3.0], "range": [4.9, 4.1, 3.5], "range_without_RPBE": [0.5, 0.4, 0.4]}}, "backward": {"rev-vdW-DF2_zero_point_change_to_the_top_eV": 0.0, "rev-vdW-DF2_prefactor_over_the_top_at_300_°C_per_s": "4.5e+12", "log10_rate_constant_per_s": {"rev-vdW-DF2": [7.8, 8.7, 9.3], "r²SCAN+rVV10": [7.0, 8.0, 8.7], "optB88-vdW": [7.2, 8.2, 8.8], "RPBE": [10.6, 11.0, 11.3], "range": [3.6, 3.0, 2.6], "range_without_RPBE": [0.8, 0.7, 0.6]}}}, "in_rev-vdW-DF2": {"apart": {"Ni(NO)*": "Ni to 2 Al and 2 Ni", "Ni*": "Ni to 2 Al and 2 Ni", "NO*": "N to 3 Al and 2 Ni; O to 1 Al"}, "along_the_path": {"before": {"eV_against_the_top_on_the_structures_mesh": -0.37, "parting_Ni1–O3_Å": 1.87, "bonded": "Ni to 2 Al and 2 Ni; N to 1 Al and 2 Ni"}, "top": {"eV_against_the_top_on_the_structures_mesh": 0.0, "parting_Ni1–O3_Å": 2.81, "bonded": "Ni to 2 Al and 2 Ni; N to 1 Al and 2 Ni"}, "after": {"eV_against_the_top_on_the_structures_mesh": -0.02, "parting_Ni1–O3_Å": 3.34, "bonded": "Ni to 2 Al and 2 Ni; N to 1 Al and 2 Ni"}}, "at_the_top": {"bonds_to_the_slab_Å": {"Ni1–Ni(s)": [2.32, 2.33], "Ni1–Al(s)": [2.43, 2.46], "N2–Al(s)": [1.92], "N2–Ni(s)": [1.92, 1.97]}, "own_bonds_Å": {"N2–O3": 1.26}, "bader_charge_e": -1.58, "bader_charges_e": {"Ni1": -0.54, "N2": -0.58, "O3": -0.46}, "work_function_eV": {"clean": 4.89, "with_it": 5.0}, "d_band_centre_of_the_bonded_atoms_when_clean_eV": -1.53, "largest_move_of_a_slab_atom_Å": 0.34, "wavenumbers_cm-1": "38i 117 148 173 190 294 355 438 1249", "structure_Å": "Ni1 0.00 0.00 1.46; N2 2.23 1.95 1.15; O3 1.86 1.90 2.35; Al(s) -1.67 1.13 0.04; Al(s) 1.56 -1.19 0.03; Ni(s) 0.87 1.47 -0.13; Ni(s) -1.01 -1.36 -0.13; Al(s) 3.48 1.02 0.02; Ni(s) 2.34 3.51 -0.05"}}, "run_times": ["a search for a fragment's poses with the learned potential PET-MAD (67 atoms): 350 s on 16 vCPUs (AMD EPYC).", "a search for a step's saddles with the learned potential PET-MAD (67 atoms): 1,412 s on 16 vCPUs (AMD EPYC).", "rev-vdW-DF2 search for a saddle and its ends in our DFT code, with the learned potential PET-MAD choosing the steps, 2 runs (67 atoms): 387 to 649 s each on 16 vCPUs (AMD EPYC).", "rev-vdW-DF2 relaxation of a slab in our DFT code (64 atoms): 23 s on 16 vCPUs (AMD EPYC).", "rev-vdW-DF2 single point on a slab in our DFT code, with a search for lower electronic states, 3 runs (64 to 67 atoms): 11 to 203 s each on 16 vCPUs (AMD EPYC).", "r²SCAN+rVV10 single point on a slab in our DFT code, with a search for lower electronic states, 2 runs (64 to 67 atoms): 71 to 121 s each on 16 vCPUs (AMD EPYC).", "optB88-vdW single point on a slab in our DFT code, with a search for lower electronic states, 2 runs (64 to 67 atoms): 18 to 37 s each on 16 vCPUs (AMD EPYC).", "RPBE single point on a slab in our DFT code, with a search for lower electronic states, 2 runs (64 to 67 atoms): 17 to 26 s each on 16 vCPUs (AMD EPYC).", "searches for saddles and their ends with a learned potential, and not DFT (67 atoms): 19 s on one shared H100.", "rev-vdW-DF2 force constants of an adsorbate by finite differences in our DFT code (67 atoms): 176 s on 16 vCPUs (AMD EPYC)."]}